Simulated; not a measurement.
{"formula": "NaBiCd2O4", "space_group": "I-4m2", "property": "relaxed structure and formation energy", "method": {"name": "r²SCAN", "program": "dft", "known_error": "On oxides and halides in our tests, it missed measured formation enthalpies by 0.07 eV per atom and volumes by 1% on average. Its competing phases and elements may have used any of our builds. Put on one zero, their energies agreed within 0.13 meV per atom in nine of ten, but about one magnetic run in fifty ended in another state."}, "notes": ["A learned potential took the relaxation's first steps, and DFT finished it. No distortion of lower symmetry was looked for, except any that an order of spins or orbitals brings, so the crystal may be unstable against one.", "The values with spin–orbit coupling rest on a further run, with no atom moved. All the others leave it out. In our tests on four compounds of Pb, formation energies lay 0.12 eV per atom below measured enthalpies on average without the coupling, and 0.03 below with it.", "The hull is built from a list of measured and predicted phases of these elements, in the same method. Most of those were relaxed by a learned potential and then loosely by DFT, which in a few left the potential's cell as it was.", "Without spin–orbit coupling, which lowers free atoms of Tl, Pb, Bi and Po, the cohesive energy is too high.", "A label such as Cd1 counts that element's sites, in the structure's order.", "The formation energy is relative to bcc Na, rhombohedral Bi, hcp Cd and O₂ molecules.", "Our list of phases has no other structure of this formula, so none was compared.", "Its two gaps alone don't show whether spin–orbit coupling has inverted the bands.", "The gap of an oxide of Zn, Cd, In or tetravalent Sn in r²SCAN is often half the real one.", "With spin–orbit coupling a gap in r²SCAN is usually too narrow, unless the bands are inverted, so it needn't be nearer the real one than the gap without."], "values": {"formation_energy_eV_per_atom": -1.31, "energy_above_hull_meV_per_atom": 58, "cohesive_energy_eV_per_atom": 3.42, "band_gap_eV": 1.05, "gap_is_direct": true, "least_direct_gap_eV": 1.05, "density_g_per_cm3": 7.96, "volume_Å3_per_atom": 13.58, "magnetic_order": "none", "formation_energy_with_spin_orbit_eV_per_atom": -1.251, "band_gap_with_spin_orbit_eV": 0.37, "least_direct_gap_with_spin_orbit_eV": 0.37, "dimensions_of_bonding": 3, "is_polar": false, "nearest_neighbours_Å": {"Cd–O": 2.28, "Bi–O": 2.36, "Na–O": 2.39}, "neighbours": {"Na": "6 O (2 at 2.39 and 4 at 2.41 Å) [NaO₆ octahedron]", "Bi": "6 O (2 at 2.36 and 4 at 2.41 Å) [BiO₆ octahedron]", "Cd1": "6 O (2 at 2.28 and 4 at 2.41 Å) [CdO₆ octahedron]", "Cd2": "6 O (2 at 2.31 and 4 at 2.41 Å) [CdO₆ octahedron]", "O1": "3 Cd (1 at 2.28 and 2 at 2.41 Å), 1 Na at 2.39 Å and 2 Bi at 2.41 Å", "O2": "3 Cd (1 at 2.31 and 2 at 2.41 Å), 1 Bi at 2.36 Å and 2 Na at 2.41 Å"}, "shortest_distances_of_other_pairs_Å": {"Na–Bi": 3.36, "Na–Cd": 3.36, "Bi–Cd": 3.36, "Cd–Cd": 3.36}, "lowest_mixture_of_other_formulas": [{"formula": "CdO", "space_group": "Fm-3m", "share_of_atoms": 0.5, "formation_energy_eV_per_atom": -1.257, "structure_is_from": "the Materials Project"}, {"formula": "NaBiO2", "space_group": "C2/c", "share_of_atoms": 0.5, "formation_energy_eV_per_atom": -1.479, "structure_is_from": "the Materials Project"}], "energy_above_that_mixture_meV_per_atom": 58}, "structure": {"cell": {"a": 4.823, "c": 9.34}, "sites": [["Na", "2a", 0, 0, 0], ["Bi", "2c", 0, 0.5, 0.25], ["Cd", "2b", 0, 0, 0.5], ["Cd", "2d", 0, 0.5, 0.75], ["O", "4e", 0, 0, 0.2559], ["O", "4f", 0, 0.5, 0.5026]], "relaxed_in": "r²SCAN", "before_relaxation": {"source": "a calculated one from the Alexandria database", "space_group": "I-4m2", "cell": {"a": 4.888, "c": 9.466}, "sites": [["Na", "2a", 0, 0, 0], ["Bi", "2c", 0, 0.5, 0.25], ["Cd", "2b", 0, 0, 0.5], ["Cd", "2d", 0, 0.5, 0.75], ["O", "4e", 0, 0, 0.2561], ["O", "4f", 0, 0.5, 0.5006]]}}, "notes_on_the_results": {"notes": ["Through its 6 O, Na shares edges with 4 Bi and 8 Cd, and corners with 4 Na (Na–O–Na 179°) and 2 Cd. Through its 6 O, Bi shares edges with 4 Na and 8 Cd, and corners with 4 Bi (Bi–O–Bi 177°) and 2 Cd. Through its 6 O, Cd1 shares edges with 4 Na, 4 Bi and 4 Cd, and corners with 2 Na and 4 Cd (Cd–O–Cd 179°). Through its 6 O, Cd2 shares edges with 4 Na, 4 Bi and 4 Cd, and corners with 2 Bi and 4 Cd (Cd–O–Cd 177°).", "No moments survive from a start with parallel spins.", "The band gap is direct, at the zone-boundary point k = (0.5, 0.5, 0). Here k is in the reciprocal axes of the conventional cell."]}, "run_times": {"relaxation_and_ground_state": ["The learned potential PET-MAD, first guess at the structure, which DFT may not use (8 atoms): 12 s on 4 vCPUs (Intel Xeon).", "r²SCAN single point, 3 runs (8 atoms): from 6 s (75 k-points) to 9 s (400 k-points) on 4 vCPUs (Intel Xeon), summing to 24 s.", "r²SCAN relaxation (8 atoms, 75 k-points, 5 steps): 10 s on 4 vCPUs (Intel Xeon).", "r²SCAN single point with band energies, 2 runs (8 atoms, 75 k-points): 7 s (bands at 4 k-points) and 12 s (bands at 61 k-points) on 4 vCPUs (Intel Xeon).", "r²SCAN+SOC single point with band energies (8 atoms, 75 k-points, bands at 8 k-points): 16 s on 4 vCPUs (Intel Xeon).", "r²SCAN+SOC single point with band energies (8 atoms, 75 k-points, with a search for the band edges over many further k-points): 10 s on 16 vCPUs (Intel Xeon).", "Together these used 8.1 vCPU-minutes."]}}